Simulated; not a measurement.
{"series": "Responses to fields and strains: Fluorite oxides with 2 B on cation sites and 1 anion vacancy, in a cell of 32 formula units, stress-free", "what_changes": "the host", "about": "These values are gathered from the members' own records, and the series may have further members that aren't given here. A pair of members is compared in the methods that have both. The methods disagree on it if two put it in opposite orders, each by more than any stated margin, and it's otherwise too close to tell if one is within that margin. Signs are counted likewise. A percentage is null where the mean size is within the margin. Agreement between methods doesn't show that they're right.", "quantities": [{"quantity": "the polar phase's mean static permittivity", "methods_and_checks": ["DFT, for one domain at 0 K, from structures that the learned potential PET-MAD proposed. Each functional has its own relaxations. Against measurements, the static permittivity of stress-free cells in r²SCAN+rVV10 had errors of −31 to +145% (8 values) in HfO2 and its alloys and −11 to +27% (6 values) in ZrO2 and its alloys."], "members": [{"member": "Hf0.5Zr0.5O2", "r²SCAN+rVV10": 22.5, "r²SCAN": 23.4, "PBEsol": 24.0, "LDA": 22.7, "HSE06": 22.7}, {"member": "HfO2", "r²SCAN+rVV10": 20.9, "r²SCAN": 21.6, "PBEsol": 21.9, "LDA": 20.6, "HSE06": 20.7}, {"member": "ZrO2", "r²SCAN+rVV10": 23.7, "r²SCAN": 24.4, "PBEsol": 24.9, "LDA": 23.4, "HSE06": 23.3}], "agreement": {"margin": 0.2, "all methods": {"on_each_member's_sign": {"agree": 3, "disagree": 0}, "on_each_pair's_order": {"agree": 3, "disagree": 0}}, "r²SCAN against r²SCAN+rVV10": {"on_each_member's_sign": {"agree": 3, "disagree": 0}, "on_each_pair's_order": {"agree": 3, "disagree": 0}, "mean_difference": 0.767, "mean_absolute_difference_as_percent_of_the_mean_size": 3.4, "mean_absolute_difference_in_changes_between_members_as_percent_of_their_mean_size": 7.1}, "PBEsol against r²SCAN+rVV10": {"on_each_member's_sign": {"agree": 3, "disagree": 0}, "on_each_pair's_order": {"agree": 3, "disagree": 0}, "mean_difference": 1.23, "mean_absolute_difference_as_percent_of_the_mean_size": 5.5, "mean_absolute_difference_in_changes_between_members_as_percent_of_their_mean_size": 17.9}, "LDA against r²SCAN+rVV10": {"on_each_member's_sign": {"agree": 3, "disagree": 0}, "on_each_pair's_order": {"agree": 3, "disagree": 0}, "mean_difference": -0.133, "mean_absolute_difference_as_percent_of_the_mean_size": 1.2, "mean_absolute_difference_in_changes_between_members_as_percent_of_their_mean_size": 17.9}, "HSE06 against r²SCAN+rVV10": {"on_each_member's_sign": {"agree": 3, "disagree": 0}, "on_each_pair's_order": {"agree": 3, "disagree": 0}, "mean_difference": -0.133, "mean_absolute_difference_as_percent_of_the_mean_size": 1.2, "mean_absolute_difference_in_changes_between_members_as_percent_of_their_mean_size": 21.4}}}, {"quantity": "the polar phase's e33, in C/m²", "methods_and_checks": ["DFT, for one domain at 0 K, from structures that the learned potential PET-MAD proposed. Each functional has its own relaxations. Signs are for an axis along the polarisation, as counted from the fluorite structure. This quantity wasn't checked against measurements in HfO2 or ZrO2."], "members": [{"member": "Hf0.5Zr0.5O2", "r²SCAN+rVV10": -1.21, "r²SCAN": -1.16, "PBEsol": -1.19, "LDA": -1.29, "HSE06": -1.21}, {"member": "HfO2", "r²SCAN+rVV10": -1.29, "r²SCAN": -1.22, "PBEsol": -1.16, "LDA": -1.2, "HSE06": -1.18}, {"member": "ZrO2", "r²SCAN+rVV10": -0.68, "r²SCAN": -0.54, "PBEsol": -0.61, "LDA": -0.77, "HSE06": -0.49}], "agreement": {"margin": 0.015, "all methods": {"on_each_member's_sign": {"agree": 3, "disagree": 0}, "on_each_pair's_order": {"agree": 2, "disagree": 1}}, "r²SCAN against r²SCAN+rVV10": {"on_each_member's_sign": {"agree": 3, "disagree": 0}, "on_each_pair's_order": {"agree": 3, "disagree": 0}, "mean_difference": 0.0867, "mean_absolute_difference_as_percent_of_the_mean_size": 8.2, "mean_absolute_difference_in_changes_between_members_as_percent_of_their_mean_size": 14.8}, "PBEsol against r²SCAN+rVV10": {"on_each_member's_sign": {"agree": 3, "disagree": 0}, "on_each_pair's_order": {"agree": 2, "disagree": 1}, "mean_difference": 0.0733, "mean_absolute_difference_as_percent_of_the_mean_size": 6.9, "mean_absolute_difference_in_changes_between_members_as_percent_of_their_mean_size": 18.0}, "LDA against r²SCAN+rVV10": {"on_each_member's_sign": {"agree": 3, "disagree": 0}, "on_each_pair's_order": {"agree": 2, "disagree": 1}, "mean_difference": -0.0267, "mean_absolute_difference_as_percent_of_the_mean_size": 8.2, "mean_absolute_difference_in_changes_between_members_as_percent_of_their_mean_size": 29.5}, "HSE06 against r²SCAN+rVV10": {"on_each_member's_sign": {"agree": 3, "disagree": 0}, "on_each_pair's_order": {"agree": 2, "disagree": 1}, "mean_difference": 0.1, "mean_absolute_difference_as_percent_of_the_mean_size": 9.4, "mean_absolute_difference_in_changes_between_members_as_percent_of_their_mean_size": 31.1}}}, {"quantity": "the polar phase's d33 with its plane clamped, in pm/V", "methods_and_checks": ["DFT, for one domain at 0 K, from structures that the learned potential PET-MAD proposed. Each functional has its own relaxations. Signs are for an axis along the polarisation, as counted from the fluorite structure. This quantity wasn't checked against measurements in HfO2 or ZrO2."], "members": [{"member": "Hf0.5Zr0.5O2", "note": "Its own record lists a doubt. The polar phase's softest strain has a modulus of 59 GPa in r²SCAN+rVV10, 46 GPa in r²SCAN, 52 GPa in PBEsol, 65 GPa in LDA and 24 GPa in HSE06, so the constants d that involve it are uncertain.", "r²SCAN+rVV10": -3.23, "r²SCAN": -3.13, "PBEsol": -3.31, "LDA": -3.43, "HSE06": -3.21}, {"member": "HfO2", "r²SCAN+rVV10": -3.44, "r²SCAN": -3.34, "PBEsol": -3.22, "LDA": -3.11, "HSE06": -3.18}, {"member": "ZrO2", "r²SCAN+rVV10": -1.96, "r²SCAN": -1.57, "PBEsol": -1.82, "LDA": -2.2, "HSE06": -1.4}], "agreement": {"margin": 0.05, "all methods": {"on_each_member's_sign": {"agree": 3, "disagree": 0}, "on_each_pair's_order": {"agree": 2, "disagree": 1}}, "r²SCAN against r²SCAN+rVV10": {"on_each_member's_sign": {"agree": 3, "disagree": 0}, "on_each_pair's_order": {"agree": 3, "disagree": 0}, "mean_difference": 0.197, "mean_absolute_difference_as_percent_of_the_mean_size": 6.8, "mean_absolute_difference_in_changes_between_members_as_percent_of_their_mean_size": 19.6}, "PBEsol against r²SCAN+rVV10": {"on_each_member's_sign": {"agree": 3, "disagree": 0}, "on_each_pair's_order": {"agree": 2, "disagree": 1}, "mean_difference": 0.0933, "mean_absolute_difference_as_percent_of_the_mean_size": 5.1, "mean_absolute_difference_in_changes_between_members_as_percent_of_their_mean_size": 20.3}, "LDA against r²SCAN+rVV10": {"on_each_member's_sign": {"agree": 3, "disagree": 0}, "on_each_pair's_order": {"agree": 2, "disagree": 1}, "mean_difference": -0.0367, "mean_absolute_difference_as_percent_of_the_mean_size": 8.9, "mean_absolute_difference_in_changes_between_members_as_percent_of_their_mean_size": 38.5}, "HSE06 against r²SCAN+rVV10": {"on_each_member's_sign": {"agree": 3, "disagree": 0}, "on_each_pair's_order": {"agree": 2, "disagree": 0, "too_close_to_tell": 1}, "mean_difference": 0.28, "mean_absolute_difference_as_percent_of_the_mean_size": 9.7, "mean_absolute_difference_in_changes_between_members_as_percent_of_their_mean_size": 36.5}}}, {"quantity": "the tetragonal phase's mean static permittivity", "methods_and_checks": ["DFT, for one domain at 0 K, from structures that the learned potential PET-MAD proposed. Each functional has its own relaxations. Against measurements, the static permittivity of stress-free cells in r²SCAN+rVV10 had errors of −31 to +145% (8 values) in HfO2 and its alloys and −11 to +27% (6 values) in ZrO2 and its alloys."], "members": [{"member": "Hf0.5Zr0.5O2", "note": "In every method the tetragonal cell has distorted with the cell's own period, and only 27 to 46% of the Hf and Zr that could have eight bonds keep them. That can halve its permittivity.", "r²SCAN+rVV10": 27.5, "r²SCAN": 28.3, "PBEsol": 29.7, "LDA": 33.6, "HSE06": 27.5}, {"member": "HfO2", "note": "In every method the tetragonal cell has distorted with the cell's own period, and only 23 to 38% of the Hf and Zr that could have eight bonds keep them. That can halve its permittivity.", "r²SCAN+rVV10": 28.1, "r²SCAN": 27.6, "PBEsol": 29.2, "LDA": 28.6, "HSE06": 26.4}, {"member": "ZrO2", "note": "In every method the tetragonal cell has distorted with the cell's own period, and only 30 to 53% of the Hf and Zr that could have eight bonds keep them. That can halve its permittivity.", "r²SCAN+rVV10": 29.9, "r²SCAN": 30.3, "PBEsol": 32.0, "LDA": 33.1, "HSE06": 29.2}], "agreement": {"margin": 0.3, "all methods": {"on_each_member's_sign": {"agree": 3, "disagree": 0}, "on_each_pair's_order": {"agree": 1, "disagree": 2}}, "r²SCAN against r²SCAN+rVV10": {"on_each_member's_sign": {"agree": 3, "disagree": 0}, "on_each_pair's_order": {"agree": 2, "disagree": 1}, "mean_difference": 0.233, "mean_absolute_difference_as_percent_of_the_mean_size": 2.0, "mean_absolute_difference_in_changes_between_members_as_percent_of_their_mean_size": 54.2}, "PBEsol against r²SCAN+rVV10": {"on_each_member's_sign": {"agree": 3, "disagree": 0}, "on_each_pair's_order": {"agree": 2, "disagree": 1}, "mean_difference": 1.8, "mean_absolute_difference_as_percent_of_the_mean_size": 6.3, "mean_absolute_difference_in_changes_between_members_as_percent_of_their_mean_size": 45.8}, "LDA against r²SCAN+rVV10": {"on_each_member's_sign": {"agree": 3, "disagree": 0}, "on_each_pair's_order": {"agree": 1, "disagree": 2}, "mean_difference": 3.27, "mean_absolute_difference_as_percent_of_the_mean_size": 11.5, "mean_absolute_difference_in_changes_between_members_as_percent_of_their_mean_size": 233.3}, "HSE06 against r²SCAN+rVV10": {"on_each_member's_sign": {"agree": 3, "disagree": 0}, "on_each_pair's_order": {"agree": 2, "disagree": 1}, "mean_difference": -0.8, "mean_absolute_difference_as_percent_of_the_mean_size": 2.8, "mean_absolute_difference_in_changes_between_members_as_percent_of_their_mean_size": 70.8}}}, {"quantity": "the monoclinic phase's mean static permittivity", "methods_and_checks": ["DFT, for one domain at 0 K, from structures that the learned potential PET-MAD proposed. Each functional has its own relaxations. Against measurements, the static permittivity of stress-free cells in r²SCAN+rVV10 had errors of −31 to +145% (8 values) in HfO2 and its alloys and −11 to +27% (6 values) in ZrO2 and its alloys."], "members": [{"member": "Hf0.5Zr0.5O2", "r²SCAN+rVV10": 17.5, "r²SCAN": 18.0, "PBEsol": 18.4, "LDA": 17.5, "HSE06": 17.4}, {"member": "HfO2", "r²SCAN+rVV10": 16.2, "r²SCAN": 16.6, "PBEsol": 17.1, "LDA": 16.3, "HSE06": 16.0}, {"member": "ZrO2", "r²SCAN+rVV10": 18.5, "r²SCAN": 19.0, "PBEsol": 19.5, "LDA": 18.2, "HSE06": 18.3}], "agreement": {"margin": 0.2, "all methods": {"on_each_member's_sign": {"agree": 3, "disagree": 0}, "on_each_pair's_order": {"agree": 3, "disagree": 0}}, "r²SCAN against r²SCAN+rVV10": {"on_each_member's_sign": {"agree": 3, "disagree": 0}, "on_each_pair's_order": {"agree": 3, "disagree": 0}, "mean_difference": 0.467, "mean_absolute_difference_as_percent_of_the_mean_size": 2.7, "mean_absolute_difference_in_changes_between_members_as_percent_of_their_mean_size": 4.3}, "PBEsol against r²SCAN+rVV10": {"on_each_member's_sign": {"agree": 3, "disagree": 0}, "on_each_pair's_order": {"agree": 3, "disagree": 0}, "mean_difference": 0.933, "mean_absolute_difference_as_percent_of_the_mean_size": 5.4, "mean_absolute_difference_in_changes_between_members_as_percent_of_their_mean_size": 4.3}, "LDA against r²SCAN+rVV10": {"on_each_member's_sign": {"agree": 3, "disagree": 0}, "on_each_pair's_order": {"agree": 3, "disagree": 0}, "mean_difference": -0.0667, "mean_absolute_difference_as_percent_of_the_mean_size": 0.8, "mean_absolute_difference_in_changes_between_members_as_percent_of_their_mean_size": 17.4}, "HSE06 against r²SCAN+rVV10": {"on_each_member's_sign": {"agree": 3, "disagree": 0}, "on_each_pair's_order": {"agree": 3, "disagree": 0}, "mean_difference": -0.167, "mean_absolute_difference_as_percent_of_the_mean_size": 1.0, "mean_absolute_difference_in_changes_between_members_as_percent_of_their_mean_size": 4.3}}}]}